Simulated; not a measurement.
{"series": "SiCl* → Cl* + Si* on Rh(211)", "what_changes": "the layer that covers the face", "about": "These values are gathered from the members' own records, and the series may have further members that aren't given here. A pair of members is compared in the methods that have both. The methods disagree on it if two put it in opposite orders, each by more than any stated margin, and it's otherwise too close to tell if one is within that margin. Signs are counted likewise. A percentage is null where the mean size is within the margin. Agreement between methods doesn't show that they're right.", "quantities": [{"quantity": "the top above the reactants, in eV", "methods_and_checks": ["Plane-wave PAW DFT. rev-vdW-DF2 made the structures and vibrations, from starts that learned potentials proposed, and r²SCAN+rVV10, optB88-vdW and RPBE are single points on those structures. optB88-vdW is close kin to rev-vdW-DF2, so their agreement shows little. RPBE has no dispersion, so it binds large fragments too weakly, to the slab and to each other. A star marks what is adsorbed. Energies are electronic, with no zero-point energy unless they say so. PET-MAD ran with D3 dispersion. A covered cell keeps its whole layer, and no barrier to getting through that is counted. Against 15 barriers of small molecules on Ru, Rh, Ir and NiAl, derived from measurements (three are those of functionals that match molecular beams, one of them RPBE), the mean absolute error was 0.41 eV (46% of the mean size) in rev-vdW-DF2, 0.50 (55%) in r²SCAN+rVV10, 0.35 (39%) in optB88-vdW and 0.16 (18%) in RPBE. On average rev-vdW-DF2 put the 7 from the gas 0.56 eV (77%) too low, the 5 splittings on the surface 0.29 eV (31%) too low and the 3 recombinations 0.28 eV (22%) too high. In rev-vdW-DF2, 29 differences between them of over 0.2 eV (0.87 on average) were 58% off, and 86% had the right sign. So rev-vdW-DF2 missed our pass mark (0.2 eV and 25%, with differences under 50% off and 85% right in sign). RPBE met it. Trends between faces are barely tested. No measured case had a halogen, a precursor or a large ligand, or was on Mo or a silicide. That check is of clean faces. Among spectators only two values were checked, water's binding among O on Ru and CO's barrier to burning among O on Rh (with 0.44 of a layer, against the measured 0.5), and the mean absolute error was 0.18 eV (20% of the mean size) in rev-vdW-DF2, 0.33 (37%) in r²SCAN+rVV10, 0.18 (21%) in optB88-vdW and 0.27 (30%) in RPBE. These are too few for a pass."], "members": [{"member": "none", "rev-vdW-DF2": 0.48, "r²SCAN+rVV10": 0.52, "optB88-vdW": 0.5, "RPBE": 0.67}, {"member": "Si*, 25 in the cell, or 23.4 a nm²", "note": "On the lowest proposed path DFT couldn't converge this step's saddle, so the barrier is only an estimate, which may be too high or too low. Its own record lists doubts. ", "r²SCAN+rVV10": 0.77, "optB88-vdW": 0.53, "RPBE": 0.87}]}]}